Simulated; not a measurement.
{"formula": "NaPdPb", "space_group": "Fmmm", "property": "relaxed structure and formation energy", "method": {"name": "r²SCAN", "program": "dft", "known_error": "On alloys and other crystals with few anions or none in our tests, it missed measured formation enthalpies by 0.05 eV per atom and volumes by 1.5% on average. Its competing phases and elements may have used any of our builds. Put on one zero, their energies agreed within 0.13 meV per atom in nine of ten, but about one magnetic run in fifty ended in another state."}, "notes": ["A learned potential took the relaxation's first steps, and DFT finished it. No distortion of lower symmetry was looked for, except any that an order of spins or orbitals brings, so the crystal may be unstable against one.", "The values with spin–orbit coupling rest on a further run, with no atom moved. All the others leave it out.", "The hull is built from a list of measured and predicted phases of these elements, in the same method. Most of those were relaxed by a learned potential and then loosely by DFT, which in a few left the potential's cell as it was.", "In our tests the cohesive energies of 22 transition metals missed by 0.4 eV per atom on average, and a compound carries its elements' errors in proportion.", "Without spin–orbit coupling, which lowers free atoms of Tl, Pb, Bi and Po, the cohesive energy is too high.", "The states at the Fermi level are averaged over about 0.1 eV.", "The formation energy is relative to bcc Na, fcc Pd (ferromagnetic in r²SCAN, unlike the real metal; the moments lower that metal by about 10 meV per Pd atom) and fcc Pb."], "caution": "Some of these results are doubtful; see the notes after them.", "values": {"formation_energy_eV_per_atom": -0.337, "energy_above_hull_meV_per_atom": 0, "cohesive_energy_eV_per_atom": 3.0, "band_gap_eV": 0.0, "states_at_fermi_level_per_eV_per_atom": 0.4, "unenhanced_sommerfeld_coefficient_mJ_per_K2_per_mol_of_atoms": 0.95, "density_g_per_cm3": 8.35, "volume_Å3_per_atom": 22.32, "magnetic_order": "none", "formation_energy_with_spin_orbit_eV_per_atom": -0.33, "band_gap_with_spin_orbit_eV": 0.0, "states_at_fermi_level_with_spin_orbit_per_eV_per_atom": 0.38, "dimensions_of_bonding": 3, "is_polar": false, "nearest_neighbours_Å": {"Pd–Pb": 2.83, "Na–Pd": 3.03}, "neighbours": {"Na": "4 Pd at 3.03 Å, 3 Na (1 at 3.14 and 2 at 3.19 Å) and 6 Pb (2 at 3.42 and 4 at 3.68 Å) [2 more Pb at 3.80 Å]", "Pd": "4 Pb at 2.83 Å, 2 Pd at 2.87 Å and 4 Na at 3.03 Å", "Pb": "4 Pd at 2.83 Å, 3 Pb (1 at 3.36 and 2 at 3.38 Å) and 6 Na (2 at 3.42 and 4 at 3.68 Å) [2 more Na at 3.80 Å]"}, "lowest_mixture_of_other_formulas": [{"formula": "Na3Pd2Pb2", "space_group": "R-3m", "share_of_atoms": 0.636, "formation_energy_eV_per_atom": -0.31, "structure_is_from": "Alexandria"}, {"formula": "NaPdPb2", "space_group": "Cmcm", "share_of_atoms": 0.242, "formation_energy_eV_per_atom": -0.322, "structure_is_from": "OQMD"}, {"formula": "Pd3Pb", "space_group": "Pm-3m", "share_of_atoms": 0.121, "formation_energy_eV_per_atom": -0.317, "structure_is_from": "the Materials Project"}], "energy_above_that_mixture_meV_per_atom": -23}, "structure": {"cell": {"a": 5.734, "b": 9.082, "c": 10.289}, "sites": [["Na", "8h", 0, 0.1727, 0], ["Pd", "8f", 0.25, 0.25, 0.25], ["Pb", "8i", 0, 0, 0.3365]], "relaxed_in": "r²SCAN", "before_relaxation": {"source": "a guess, made by putting other elements into another crystal's structure, and relaxing or resizing it with learned potentials", "space_group": "Fmmm", "cell": {"a": 5.794, "b": 9.045, "c": 10.224}, "sites": [["Na", "8h", 0, 0.174, 0], ["Pd", "8f", 0.25, 0.25, 0.25], ["Pb", "8i", 0, 0, 0.3335]]}}, "notes_on_the_results": {"notes": ["Learned potentials relaxed some other structures of this formula and put them higher, and DFT didn't calculate them, so one may still be lower. The nearest is in space group Cmcm, and is estimated to lie about 35 meV per atom higher.", "The relaxed crystal is itself among the listed phases, one built by analogy with a form of PdTlPb.", "No lower state came from starting with parallel or opposed spins."]}, "run_times": {"relaxation_and_ground_state": ["The learned potential PET-MAD, first guess at the structure, which DFT may not use (6 atoms): 11 s on 4 vCPUs (Intel Xeon).", "r²SCAN single point, 11 runs: from 10 s (6 atoms, 240 k-points, light settings) to 25 s (12 atoms, 120 k-points, spin-polarised, light settings) on 4 vCPUs (Intel Xeon), summing to 3.3 min.", "r²SCAN single point (12 atoms, 128 k-points, spin-polarised, light settings): 11 s on 16 vCPUs (Intel Xeon).", "r²SCAN relaxation, 2 runs (6 atoms): 10 s (7×7×7 k-mesh, 5 steps) and 13 s (9×9×9 k-mesh, 4 steps) on 16 vCPUs (Intel Xeon).", "r²SCAN single point with band energies (6 atoms, 360 k-points, bands at 280 k-points): 11 s on 16 vCPUs (Intel Xeon).", "r²SCAN single point with density of states (6 atoms, 189 k-points, 1,512-point k-mesh for the density of states): 21 s on 4 vCPUs (Intel Xeon).", "r²SCAN+SOC single point with density of states (6 atoms, 189 k-points, 1,512-point k-mesh for the density of states): 26 s on 16 vCPUs (Intel Xeon).", "Together these used 34 vCPU-minutes."]}}